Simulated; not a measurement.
{"formula": "Mn2VSi", "space_group": "Fm-3m", "property": "magnetocrystalline anisotropy and orbital moments", "method": {"name": "r²SCAN with spin–orbit coupling, by second variation with a local stand-in for r²SCAN's exchange–correlation kernel in the spins' response", "program": "dft", "known_error": "We haven't tested its orbital moments against measurements."}, "notes": ["In the calculated order, spins are opposed in all of the Mn–V pairs at 2.44 Å and in none of the Mn–Mn pairs at 2.82 Å. The real crystal's pattern can be another.", "Orbital moments are means over a site's atoms, within atomic spheres, in second variation, and positive where parallel to the atom's spin.", "The finest k-mesh has 1,024 points, with 38 empty bands and a smearing of 0.1 eV.", "The remaining notes are on the crystal's structure and ground state.", "r²SCAN can give a metal moments that are too large, or that the real one lacks, and can choose the wrong order."], "values": {"anisotropy_constant_MJ_per_m3": null, "spin_magnetisation_T": 0.26, "orbital_moments_μB": {"spins along a": {"Mn": 0.016, "V": -0.008}}}, "structure": {"cell": {"a": 5.63}, "sites": [["Mn", "8c", 0.25, 0.25, 0.25], ["V", "4a", 0, 0, 0], ["Si", "4b", 0.5, 0.5, 0.5]], "relaxed_in": "r²SCAN", "starting_structure": "a calculated one from the Open Quantum Materials Database"}, "ground_state": {"method": "r²SCAN", "program": "dft", "energy_above_hull_meV_per_atom": 0, "magnetic_order": "ferrimagnetic"}, "notes_on_the_results": {"notes": ["Spin–orbit coupling is added to the collinear state by second variation. In r²SCAN the spin moments within atomic spheres are Mn 0.87, V −0.64 μB.", "The crystal and its order are cubic, so to second order in the coupling no direction is favoured. The fourth-order constant that is left isn't calculated. In a metal it is usually some hundredths of a MJ/m³, but can be much more where an atom has a large orbital moment."]}, "run_times": {"this_property": ["r²SCAN single point with force-theorem magnetic anisotropy (4 atoms, 1,024 k-points, spin-polarised): 14 s on 4 vCPUs (AMD EPYC)."]}}